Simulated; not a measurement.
{"formula": "AgMg2GaTe4", "space_group": "I-42m", "property": "orbital make-up of the electronic states", "method": {"name": "r²SCAN+rVV10, with Löwdin's projections of the states", "program": "our DFT code", "known_error": "In our tests on 61 crystals, our DFT code and VASP agreed within 0.05 eV on a centre and 1 point on a share nine times in ten, but another choice of orbitals often changes a share by 10 to 60% of itself, and typically moves a centre by 0.1 eV, or by 0.3 for an early metal's d and 0.7 for a metal's p."}, "notes": ["Our DFT code projects the states on free atoms' orbitals, made orthogonal by Löwdin's method, and our own script averages over energy, so counts and shares are approximate.", "A shell's centre is the mean energy of the middle 80% of its filled states, over all its element's atoms, and its marks are the means around their 10% and 90% points. Its count includes its share of the bonds, so a formally empty shell has one too.", "Energies are from the valence-band top, and states are counted down to −12 eV, or −17 for Ga 4s, Ga 4p, Te 5s and Te 5p. A shell may have gaps between its marks, so its centre is a mean and needn't be a level. Weight in a distant band can pull a mark far out, and the centre too.", "The shares of the highest filled and the lowest empty state are means over any states that are degenerate with them. Those within 0.3 eV can differ, since a flatter band nearby can outweigh that state.", "The rest of the states lies in shells that aren't named, such as most elements' outer s, or in no orbital, as between the atoms. Most metals' empty p shells aren't projected on, so their neighbours' counts and shares take in part of that weight.", "These states are calculated without spin–orbit coupling, which would split Te 5p.", "The remaining notes are on the crystal's structure and ground state.", "r²SCAN+rVV10 puts Cu's and Ag's filled d levels too high, so such a compound's gap is typically 0.6 to 1.1 eV too narrow, and can close.", "With spin–orbit coupling a gap in r²SCAN+rVV10 is usually too narrow, so it needn't be nearer the real one than the gap without."], "values": {"filled_shells": {"Ag 4d": {"electrons_per_atom": 9.9, "centre_eV": -3.34, "lower_mark_eV": -3.9, "upper_mark_eV": -1.6}, "Ga 4s": {"electrons_per_atom": 1.1, "centre_eV": -6.99, "lower_mark_eV": -11.4, "upper_mark_eV": -4.9}, "Ga 4p": {"electrons_per_atom": 1.9, "centre_eV": null, "lower_mark_eV": null, "upper_mark_eV": -1.6}, "Te 5s": {"electrons_per_atom": 1.8, "centre_eV": -10.7, "lower_mark_eV": -11.4, "upper_mark_eV": -8.4}, "Te 5p": {"electrons_per_atom": 4.9, "centre_eV": -2.09, "lower_mark_eV": -4.2, "upper_mark_eV": -0.5}}, "shares_within_0.3_eV_of_the_valence_band_top_percent": {"Te 5p": 83, "Ag 4d": 12, "Ga 4p": 1, "the rest": 4}, "shares_within_0.3_eV_of_the_conduction_band_bottom_percent": {"Te 5p": 39, "Ga 4s": 32, "Te 5s": 7, "Ga 4p": 1, "Ag 4d": 1, "the rest": 19}, "shares_of_the_highest_filled_state_percent": {"Te 5p": 86, "Ag 4d": 10, "Ga 4p": 1, "the rest": 3}, "shares_of_the_lowest_empty_state_percent": {"Ga 4s": 24, "Te 5s": 23, "Te 5p": 17, "Ag 4d": 1, "the rest": 36}}, "structure": {"cell": {"a": 6.402, "c": 12.402}, "sites": [["Ag", "2a", 0, 0, 0], ["Mg", "4d", 0, 0.5, 0.25], ["Ga", "2b", 0, 0, 0.5], ["Te", "8i", 0.2385, 0.2385, 0.3793]], "relaxed_in": "r²SCAN+rVV10", "starting_structure": "a calculated one from the Alexandria database"}, "ground_state": {"method": "r²SCAN+rVV10", "program": "our DFT code", "energy_above_hull_meV_per_atom": 15, "magnetic_order": "none"}, "notes_on_the_results": {"notes": ["Part of Ga 4p lies far down, among the s bands, which pull its lower mark down to −10.7 eV, and can pull its centre too, which comes out at −4.75 eV, so neither is given as a value."]}, "run_times": {"this_property": ["Our DFT code, r²SCAN+rVV10 single point with density of states (8 atoms, 5×5×5 k-mesh, 10×10×10 k-mesh for the density of states): 26 s on 16 vCPUs (Intel Xeon)."]}}